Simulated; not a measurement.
{"step": "CH3CH* → CH3* + CH*", "face": "Ru(10-15)", "about": "Part of a network of reactions for the thermal atomic layer deposition of Ru on itself. The slab was cut from the crystal at rev-vdW-DF2's lattice (a = 2.711, c = 4.276 Å), and is 7.2 Å thick, with its lowest 50% of atoms held. It has narrow (0001) terraces, between steps of both close-packed sorts. In rev-vdW-DF2's tests of this slab with Cl, CO and an adatom, a finer k-mesh than the energies' moved an energy of adsorption by up to 0.01 eV (0.6%), a wider cell (where the site was the same) by 0.01 eV (0.6%), and more held layers by 0.13 eV (7.0%), where the percentages are of those energies' mean size.", "method": "Plane-wave PAW DFT in our DFT code. rev-vdW-DF2 made the structures and vibrations, from starts that learned potentials proposed, and r²SCAN+rVV10, optB88-vdW and RPBE are single points on those structures. optB88-vdW is close kin to rev-vdW-DF2, so their agreement shows little, and RPBE has no dispersion, so it binds large fragments too weakly. A star marks what is adsorbed. Each fragment is alone in its cell on a clean face, where a film that grows is crowded and rough. Energies are electronic, with no zero-point energy unless they say so. The slab is Ru80, with its lowest 40 atoms held, in a cell of 1.35 nm² by 25 Å, with a dipole correction. Its k-mesh is 2×2 shifted for structures and 3×3 for energies, which are extrapolated from a Gaussian smearing of 0.2 eV. Each energy had a search for lower electronic states. rev-vdW-DF2's also tested for a magnet, and the other methods have spin only where it found one. Wavenumbers are with the slab held still, so by the reduced mass the stretch of a bond to one of its atoms is too low, by up to about half where that atom is much the lighter. Reactants and products are each at their lowest found, and apart, from runs that aren't among those timed here. Atoms count as bonded within 1.22 times the sum of their covalent radii plus 0.1 Å, and hollows of different stacking aren't told apart.", "search": "The learned potential PET-MAD began 18 scans and 40 guesses with the bonds half made, and refined the lowest, which it also tried at 24 other places. Another learned potential climbed from 32 copies of the lowest tops. DFT tried 4 of the lowest paths, and a lower one may exist. Moves between sites and conformers are taken to be faster than the step. One calculator jumped between all these structures, which is the likely cause of any warning on its trajectory's energy.", "known_errors": ["Against 15 barriers of small molecules on Ru, Rh, Ir and NiAl, derived from measurements (three are those of functionals that match molecular beams, one of them RPBE), the mean absolute error was 0.41 eV (46% of the mean size) in rev-vdW-DF2, 0.50 (55%) in r²SCAN+rVV10, 0.35 (39%) in optB88-vdW and 0.16 (18%) in RPBE. On average rev-vdW-DF2 put the 7 from the gas 0.56 eV (77%) too low, the 5 splittings on the surface 0.29 eV (31%) too low and the 3 recombinations 0.28 eV (22%) too high. In rev-vdW-DF2, 29 differences between them of over 0.2 eV (0.87 on average) were 58% off, and 86% had the right sign. So rev-vdW-DF2 missed our pass mark (0.2 eV and 25%, with differences under 50% off and 85% right in sign). RPBE met it. Trends between faces are barely tested. No measured case had a halogen, a precursor or a large ligand, or was on Mo or a silicide.", "A random 162 steps were searched again on PET-MAD alone, about three times as hard and from another seed. In rev-vdW-DF2 its top was over 0.1 eV lower (about 14% of a typical barrier) in 24, and that much higher in 11. Only 10 of the lower ones were converged saddles that lead to the products, and those were at most 0.5 eV lower.", "As a test of the program alone, VASP made r²SCAN+rVV10 single points on the same structures for 1099 steps of smaller fragments without spin. Its barriers differed from our DFT code's by a mean 0.004 eV (0.6% of their mean size), and by at most 0.03."], "outcome": "The top is a saddle that was converged on DFT's forces, with a negative curvature along its mode. DFT relaxations from its two sides gave the structures before and after it. Those could stop at 0.05 eV/Å, so either may be a shelf and no true minimum.", "top_above_the_reactants_eV": {"rev-vdW-DF2": 0.88, "r²SCAN+rVV10": 0.92, "optB88-vdW": 0.96, "RPBE": 0.98, "range": "0.10 eV, 11% of their mean size (0.08 eV without RPBE)"}, "reaction_energy_eV": {"rev-vdW-DF2": -0.65, "r²SCAN+rVV10": -0.77, "optB88-vdW": -0.51, "RPBE": -0.45, "range": "0.32 eV, 54% of their mean size (0.26 eV without RPBE)", "signs": "agree"}, "rates": {"about": "By transition-state theory, at kT/h over the highest in free energy of the top and the two sides, with no tunnelling, diffusion or count of equivalent paths. Where two fragments meet, a constant is per site, and is to be multiplied by both coverages. The adsorbate's atoms vibrate harmonically on a rigid slab, with imaginary modes and those under 50 cm⁻¹ raised to that, which understates the entropy of what is loosely bound.", "°C": [200, 300, 400], "forward": {"rev-vdW-DF2_zero_point_change_to_the_top_eV": -0.08, "rev-vdW-DF2_prefactor_over_the_top_at_300_°C_per_s": "3.8e+12", "log10_rate_constant_per_s": {"rev-vdW-DF2": [4.0, 5.5, 6.6], "r²SCAN+rVV10": [3.6, 5.2, 6.4], "optB88-vdW": [3.2, 4.9, 6.1], "RPBE": [3.0, 4.7, 5.9], "range": [1.0, 0.8, 0.7], "range_without_RPBE": [0.8, 0.6, 0.5]}}, "backward": {"rev-vdW-DF2_zero_point_change_to_the_top_eV": 0.03, "rev-vdW-DF2_prefactor_over_the_top_at_300_°C_per_s": "8.6e+12", "log10_rate_constant_per_s": {"rev-vdW-DF2": [-3.8, -0.9, 1.2], "r²SCAN+rVV10": [-5.4, -2.2, 0.1], "optB88-vdW": [-3.1, -0.3, 1.7], "RPBE": [-2.6, 0.1, 2.0], "range": [2.8, 2.3, 1.9], "range_without_RPBE": [2.3, 1.9, 1.6]}}}, "in_rev-vdW-DF2": {"apart": {"CH3CH*": "C to 2 Ru", "CH3*": "C to 2 Ru; H to 1 Ru", "CH*": "C to 4 Ru"}, "along_the_path": {"before": {"eV_against_the_top_on_the_structures_mesh": -0.73, "parting_C1–C3_Å": 1.5, "bonded": "C to 3 Ru; H to 1 Ru (×2); C to 1 Ru"}, "top": {"eV_against_the_top_on_the_structures_mesh": 0.0, "parting_C1–C3_Å": 1.96, "bonded": "C to 3 Ru; C to 1 Ru"}, "after": {"eV_against_the_top_on_the_structures_mesh": -1.3, "parting_C1–C3_Å": 3.08, "bonded": "C to 3 Ru; C to 2 Ru; H to 1 Ru"}}, "at_the_top": {"bonds_to_the_slab_Å": {"C1–Ru(s)": [2.01, 2.03, 2.13], "C3–Ru(s)": [2.23]}, "own_bonds_Å": {"C1–H2": 1.1, "C3–H4": 1.09, "C3–H5": 1.09, "C3–H6": 1.12}, "bader_charge_e": -0.47, "bader_charges_e": {"C1": -0.49, "H2": 0.07, "C3": -0.17, "H4": 0.04, "H5": 0.05, "H6": 0.04}, "work_function_eV": {"clean": 4.87, "with_it": 4.59}, "d_band_centre_of_the_bonded_atoms_when_clean_eV": -1.39, "largest_move_of_a_slab_atom_Å": 0.11, "wavenumbers_cm-1": "520i 72 175 208 327 403 479 602 691 775 966 1158 1340 1395 2791 2943 3014 3083", "structure_Å": "C1 0.00 0.00 0.93; H2 0.73 0.28 1.70; C3 -0.84 -1.30 2.13; H4 0.02 -1.75 2.63; H5 -1.29 -0.50 2.73; H6 -1.64 -2.06 1.96; Ru(s) 1.17 0.08 -0.86; Ru(s) -1.18 1.27 -0.08; Ru(s) -0.88 -1.53 -0.09"}}, "run_times": ["a search for a fragment's poses with the learned potential PET-MAD (86 atoms): 342 s on 16 vCPUs (Intel Xeon).", "a search for a step's saddles with the learned potential PET-MAD (86 atoms): 1,117 s on 16 vCPUs (AMD EPYC).", "rev-vdW-DF2 search for a saddle and its ends in our DFT code, with the learned potential PET-MAD choosing the steps, 2 runs (86 atoms): 1,313 to 3,012 s each on 16 vCPUs (Intel Xeon).", "rev-vdW-DF2 relaxation of a slab in our DFT code (80 atoms): 45 s on 16 vCPUs (AMD EPYC).", "rev-vdW-DF2 single point on a slab in our DFT code, with a search for lower electronic states, 3 runs (80 to 86 atoms): 31 to 698 s each on 16 vCPUs (AMD EPYC, Intel Xeon).", "r²SCAN+rVV10 single point on a slab in our DFT code, with a search for lower electronic states, 2 runs (80 to 86 atoms): 170 to 277 s each on 16 vCPUs (AMD EPYC).", "optB88-vdW single point on a slab in our DFT code, with a search for lower electronic states, 2 runs (80 to 86 atoms): 45 to 63 s each on 16 vCPUs (AMD EPYC).", "RPBE single point on a slab in our DFT code, with a search for lower electronic states, 2 runs (80 to 86 atoms): 39 to 56 s each on 16 vCPUs (AMD EPYC).", "searches for saddles and their ends with a learned potential, and not DFT (86 atoms): 33 s on one shared H100.", "rev-vdW-DF2 force constants of an adsorbate by finite differences in our DFT code (86 atoms): 1,119 s on 16 vCPUs (AMD EPYC)."]}